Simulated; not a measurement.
{"formula": "BaSc2Sn2O", "space_group": "P4/mmm", "property": "plasma frequency and Fermi velocity", "method": {"name": "r²SCAN", "program": "The DFT code and BoltzTraP2 26.3.1", "known_error": "In our tests on 28 metals, its plasma frequencies missed the measured ones by 13% in the median and were mostly too high, most of all in the magnets Fe and FeSn, at 1.7 and 2.6 times the measured."}, "notes": ["BoltzTraP2 interpolated the bands from 356 irreducible k-points. The sums over the Fermi surface are at 300 K, without spin–orbit coupling. The plasma frequency is Drude's, unscreened. All electrons are taken to have one mean free path λ, which isn't calculated. Correlations that make electrons heavier are left out."], "structure": {"cell": {"a": 4.589, "c": 6.738}, "sites": [["Ba", "1a", 0, 0, 0], ["Sc", "2e", 0, 0.5, 0.5], ["Sn", "2h", 0.5, 0.5, 0.2177], ["O", "1b", 0, 0, 0.5]], "relaxed_in": "r²SCAN", "starting_structure": "a calculated one from the Alexandria database"}, "values": {"plasma_frequency_eV": 2.7, "rms_fermi_velocity_1e5_m_per_s": 4.42, "resistivity_times_mean_free_path_1e-16_ohm_m2": 34.4, "lowest_plasma_frequency_eV": 2.08, "highest_plasma_frequency_eV": 3.63, "resistivity_times_mean_free_path_along_best_axis_1e-16_ohm_m2": 20.7, "resistivity_times_mean_free_path_along_worst_axis_1e-16_ohm_m2": 51.2}, "ground_state": {"method": "r²SCAN", "program": "dft", "energy_above_hull_meV_per_atom": 91, "magnetic_order": "none"}, "notes_on_the_results": {"notes": ["The plasma frequency is 2.08 eV in the ab plane and 3.63 along c, with a root mean square of 2.70. On their own k-mesh, these sums have 0.34 states per eV and atom at the Fermi level.", "The resistivity times λ is 51.2 × 10⁻¹⁶ Ω m² in the ab plane and 20.7 along c, with a harmonic mean of 34.4."]}, "run_times": {"this_property": ["r²SCAN single point with band energies, 2 runs (6 atoms, 288 k-points): 16 s (bands at 144 k-points) and 20 s (bands at 60 k-points) on 4 vCPUs (Intel Xeon).", "r²SCAN single point with band energies, 3 runs (6 atoms, 288 k-points): from 6 s (bands at 356 k-points) to 7 s (bands at 320 k-points) on 16 vCPUs, summing to 20 s.", "BoltzTraP2, band interpolation and Boltzmann transport, 3 runs (6 atoms, 3 bands): from 4 s (60 irreducible k-points) to 5 s (356 irreducible k-points) on 4 vCPUs (AMD EPYC), summing to 14 s.", "Together these used 8.7 vCPU-minutes."]}}